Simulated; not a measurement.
{"formula": "W", "space_group": "Im-3m", "property": "sound speeds, the Debye temperature, and rough estimates of the thermal conductivity", "method": {"name": "Christoffel's equation for sound, starting from the crystal as relaxed in optB88-vdW", "program": "VASP 6.6.1", "run_in": "optB88-vdW", "by_quantity": ["Debye temperature, longitudinal speed of sound, transverse speed of sound: optB88-vdW, from the elastic constants"], "in_general": "The elastic constants, from strained cells in the ground state's own method, give the speeds and the Debye temperature. Cahill's model gives the conductivity of a glass, and Slack's formula a rough one for the crystal, with no scattering calculated and the anharmonicity guessed from Poisson's ratio. In our test on 51 measured crystals, with r²SCAN's elastic constants, Slack's was typically off by a factor of 2.6, either way. The ground state's own program gives the stresses. Our own scripts fit the elastic constants to them, and apply the published formulas."}, "values": {"longitudinal_sound_speed_of_a_polycrystal_in_km/s": 5.13, "shear_sound_speed_of_a_polycrystal_in_km/s": 2.76, "Debye_mean_of_the_sound_speeds_in_km/s": 3.08, "highest_sound_speed_in_any_direction_in_km/s": 5.2, "lowest_sound_speed_in_any_direction_in_km/s": 2.69, "acoustic_impedance_of_a_polycrystal_in_MRayl": 97.3, "Debye_temperature_from_the_elastic_constants_in_K": 363, "least_lattice_thermal_conductivity_at_300_K_by_Cahill's_model_in_W/(m_K)": 0.84, "lattice_thermal_conductivity_at_300_K_by_Slack's_formula_in_W/(m_K)": null}, "structure": {"cell": {"a": 3.181}, "sites": [["W", "2a", 0, 0, 0]], "relaxed_in": "optB88-vdW", "starting_structure": "a measured one from the Crystallography Open Database"}, "notes_on_the_results": {"notes": ["Sound, from the elastic constants by VASP's optB88-vdW: in a polycrystal 5.13 km/s lengthwise and 2.76 in shear, from a bulk modulus of 307 GPa, a shear modulus of 144 GPa and a density of 18.98 g/cm³. Its acoustic impedance is 97.3 MRayl.", "The three waves' speeds in km/s are 5.20, 2.69 and 2.69 along a. Over all directions they range from 2.69 to 5.20.", "Debye temperature: 363 K, from a mean speed of 3.08 km/s, which is over the single crystal's directions and weights the slowest waves most.", "Cahill's model gives 0.84 W/(m K) at 300 K for the conductivity that its lattice would have as a glass, which is roughly the least that it could have.", "In optB88-vdW it is a metal, whose electrons carry and scatter heat, so Slack's estimate is left out."]}, "run_times": {"this_calculation": ["The learned potential PET-OMat, finite-difference Hessian to precondition DFT's relaxation, 2 runs (1 atom): 1 s each on 4 vCPUs (AMD EPYC).", "VASP, optB88-vdW relaxation in a fixed cell for the elastic constants, 2 runs (1 atom, 30×30×30 k-mesh, 1 step): 74 to 91 s each on 16 vCPUs (Intel Xeon).", "Together these used 44 vCPU-minutes."]}}